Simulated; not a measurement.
{"formula": "Hg4As2O7", "space_group": "Pnma", "property": "electric field gradients and quadrupole couplings", "method": {"name": "r²SCAN", "program": "dft", "known_error": "These runs use's own PAW data, which differ from the ground state's."}, "notes": ["The gradients are for atoms at rest. Vzz is the tensor's principal value of largest size. A coupling is the size of eQVzz/h, for the isotope's tabulated quadrupole moment Q (Stone, IAEA, INDC(NDS)-0833, 2021). A site's number counts its element's sites in the structure's order.", "Spin–orbit coupling is left out, which can move the gradients at and beside Hg. In our tests it moved some heavy elements' by next to nothing, and Bi's in Bi₂Se₃ by over half.", "The remaining notes are on the crystal's structure and ground state.", "The gap in r²SCAN is typically 20 to 30% too narrow, by our tests."], "caution": "Some of these results are doubtful; see the notes after them.", "structure": {"cell": {"a": 9.998, "b": 12.291, "c": 7.348}, "sites": [["Hg", "8d", 0.0087, 0.0969, 0.0593], ["Hg", "8d", 0.106, 0.0482, 0.5534], ["As", "4c", 0.241, 0.25, 0.7763], ["As", "4c", 0.3057, 0.25, 0.1833], ["O", "4c", 0.0874, 0.25, 0.8655], ["O", "4c", 0.3607, 0.25, 0.9503], ["O", "4c", 0.4583, 0.25, 0.287], ["O", "8d", 0.2262, 0.6361, 0.1558], ["O", "8d", 0.2303, 0.1311, 0.217]], "relaxed_in": "r²SCAN", "starting_structure": "a measured one from the Crystallography Open Database"}, "values": {"sites": {"Hg1": {"Vzz_1e21_V_per_m2": -39.5, "asymmetry": 0.17, "Vzz_axis": "at 19° to its shortest bond (to O)", "isotope": "201Hg", "quadrupole_coupling_size_MHz": 369, "highest_NQR_line_MHz": 186}, "Hg2": {"Vzz_1e21_V_per_m2": -58.6, "asymmetry": 0.19, "Vzz_axis": "towards a neighbouring O", "isotope": "201Hg", "quadrupole_coupling_size_MHz": 549, "highest_NQR_line_MHz": 276}, "As1": {"Vzz_1e21_V_per_m2": 8.87, "asymmetry": 0.11, "isotope": "75As", "quadrupole_coupling_size_MHz": 66.7, "highest_NQR_line_MHz": 33.4}, "As2": {"Vzz_1e21_V_per_m2": 14.6, "asymmetry": 0.79, "isotope": "75As", "quadrupole_coupling_size_MHz": 110, "highest_NQR_line_MHz": 60.4}, "O1": {"Vzz_1e21_V_per_m2": 12.4, "asymmetry": 0.21, "isotope": "17O", "quadrupole_coupling_size_MHz": 7.66, "highest_NQR_line_MHz": 2.28}, "O2": {"Vzz_1e21_V_per_m2": 13.2, "asymmetry": 0.83, "isotope": "17O", "quadrupole_coupling_size_MHz": 8.16, "highest_NQR_line_MHz": 2.22}, "O3": {"Vzz_1e21_V_per_m2": 10.4, "asymmetry": 0.83, "isotope": "17O", "quadrupole_coupling_size_MHz": 6.42, "highest_NQR_line_MHz": 1.75}, "O4": {"Vzz_1e21_V_per_m2": 12.4, "asymmetry": 0.77, "isotope": "17O", "quadrupole_coupling_size_MHz": 7.66, "highest_NQR_line_MHz": 2.1}, "O5": {"Vzz_1e21_V_per_m2": 13.4, "asymmetry": 0.09, "isotope": "17O", "quadrupole_coupling_size_MHz": 8.32, "highest_NQR_line_MHz": 2.49}}}, "ground_state": {"method": "r²SCAN", "program": "dft", "energy_above_hull_meV_per_atom": 9, "magnetic_order": "none"}, "notes_on_the_results": {"notes": ["We haven't compared a gradient at Hg1 and Hg2 with measurement, so the known error doesn't cover it.", "Where the asymmetry is near 1, Vzz's sign and axis say little."]}, "run_times": {"this_property": ["r²SCAN single point with electric field gradients (52 atoms, 54 k-points): 2.7 min on 4 vCPUs (Intel Xeon)."]}}